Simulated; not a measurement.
{"what": "Modifying a surface, as before an etch: added Cl, on bare Ti(0001)", "coverage": "9 Cl atoms in the cell, which is 10.1 per nm², or 3/4 for each (1×1) cell of the unreconstructed face", "series": "The coverage changes, through 1, 3, 4, 6, 9, 12 and 18 in the cell.", "method": "Plane-wave PAW DFT in our DFT code, with a smooth cutoff centred on 570 eV, a shifted 4×4 mesh, a dipole correction, and Gaussian smearing of 0.2 eV, extrapolated to zero. Slabs and gases were relaxed in r²SCAN+rVV10. RPBE and rev-vdW-DF2 are single points on the r²SCAN+rVV10 structures and lattice, and of those only rev-vdW-DF2 has dispersion. The cell keeps the untreated lattice, so a modified layer can be strained. Energies have no zero-point, thermal or spin–orbit terms, and none is a barrier. Each slab's energy had a search for lower electronic states, spin-polarised ones included. Each gas is the lowest of a few shapes, in each functional's own lowest spin, which needn't be the measured ground state.", "starting_surface": "Ti₆₀, over 89.1 Å². The slab was cut from the bulk crystal, with 5 atomic layers. The lowest 2 are held at the bulk's places.", "search": "Basin hopping with short anneals, on the learned potentials PET-MAD-XS and PET-MAD-S (1.6), which have no spin, tried 13,411 structures, with the added atoms on the surface, in its bonds and beneath it. The surface's own atoms could move, but none was added or lost. A structure didn't count if a molecule had come off, if two like added atoms had bonded, if one lay among the held atoms, or if it stood over 6 Å above the starting top. DFT calculated 16 of them and relaxed 2, with PET-MAD-S choosing the optimiser's steps. The lowest in this cell needn't be the real surface's form, nor one that it can reach.", "known_errors": "This kind's check against measurements passed for structures, and missed for energies and levels. In r²SCAN+rVV10, 25 bond lengths of adatoms on metals, Si and Ge were off by a mean 1.3% (0.03 Å), and the commonest site was right in all 30 layers, though for I on Ni(100) the lowest structure was a rebuilt one, and not the measured overlayer. It overbound H, O, Cl and I on metals by a mean 12% of the bond to the free atom (0.41 eV in 14 cases, against a mark of 8%), and by 28% in the four with a halogen. On those 14, rev-vdW-DF2 erred by 12% and RPBE by 5%. They take the lowest calculated coverage, which can be below the measured one. In r²SCAN+rVV10, eight changes of a work function, ionisation energy or electron affinity were off by a mean 38% (0.51 eV, against a mark of 25%), and 11 of 12 measured signs were right. The largest error was 87% (2.6 eV), for O on diamond, where the search found a rebuilt layer that the real surface needn't have. Against nine measured enthalpies of reactions among main-group gases, the bare electronic energies were off by a mean 2% (0.16 eV) in r²SCAN+rVV10, 8% in RPBE, 5% in rev-vdW-DF2 and 2% in HSE06. Against four of tungsten's fluorides, which also lack spin–orbit coupling, r²SCAN+rVV10 overbound by a mean 7% (0.9 eV). Removal energies haven't been checked against measurements, and aren't etch rates. They can jump by several eV between coverages, with how well the hole heals. Of about 1,600 whose remaining atoms another calculation also reached, a fifth were over 10% lower with the rest in its lowest known form. RPBE's removal energies can be far below the others'. In one test each on Si, TiN and HfO₂, relaxing the slabs in RPBE at its own volume raised them by 1, 5 and 19% (up to 0.65 eV), which closed under a fifth of that difference. A second search, twice as hard and from another seed, ended over 0.05 eV a cell above or below the first in 3 of 78 plain overlayers, and in 33 of 76 rebuilt layers. Those 33 differed by a median 3% of the mean reaction energy (0.04 eV), and four by over 10%. On the same structures and one k-point, VASP differed from our DFT code by a mean 0.7% in both 173 reaction energies (0.01 eV) and 100 removal energies (0.03 eV).", "doubts": ["Some of these results are doubtful; see the notes after them."], "lowest_structure_in_r²SCAN+rVV10": "The added atoms lie on the surface, and break none of its back bonds.", "reaction_energies_eV (negative is downhill)": [{"reaction": "1/2 Cl₂(g) → Cl(surface)", "mean_from_the_starting_surface": {"r²SCAN+rVV10": -3.72, "RPBE": -2.91, "rev-vdW-DF2": -3.49}, "methods_on_its_sign": "they agree", "mean_from_6_to_9_in_the_cell": {"r²SCAN+rVV10": -3.34, "RPBE": -2.38, "rev-vdW-DF2": -3.09}}, {"reaction": "Cl(g) → Cl(surface)", "mean_from_the_starting_surface": {"r²SCAN+rVV10": -5.03, "RPBE": -4.21, "rev-vdW-DF2": -4.9}, "methods_on_its_sign": "they agree"}, {"reaction": "HCl(g) → Cl(surface) + 1/2 H₂(g)", "mean_from_the_starting_surface": {"r²SCAN+rVV10": -2.76, "RPBE": -2.01, "rev-vdW-DF2": -2.63}, "methods_on_its_sign": "they agree"}], "taking_off_an_atom": {"about": "The energy to take one atom of the surface into the gas, alone or with ligands from within 5 Å. PET-MAD-S ranked up to 12 unlike atoms that have enough within that reach, mostly with only their own and the nearest others, and DFT relaxed what the easiest of those left behind. That had no further search, so each value is an upper bound on its reaction's energy in this cell. A lone atom was taken from a modified site. Bonds and moves are net changes, since a like atom can drop into the hole. Only these products were tried.", "from_this_surface": [{"leaves_as": "Ti(g)", "its_unpaired_electrons_in_r²SCAN+rVV10": 4, "energy_eV": {"r²SCAN+rVV10": 6.35, "RPBE": 5.77, "rev-vdW-DF2": 6.67}, "methods_on_the_sign": "they agree", "bonds_cut": {"Ti–Ti": 7, "Ti–Cl": 2}, "atoms_tried": 4, "largest_move_of_the_rest_Å": 0.12}, {"leaves_as": "TiCl₄(g)", "its_unpaired_electrons_in_r²SCAN+rVV10": 0, "energy_eV": {"r²SCAN+rVV10": 6.28, "RPBE": 3.06, "rev-vdW-DF2": 5.94}, "methods_on_the_sign": "they agree", "bonds_cut": {"Ti–Ti": 7, "Ti–Cl": 10}, "its_ligands": "It had 2 of its 4 ligands, and took 2 from other atoms.", "atoms_tried": 4, "largest_move_of_the_rest_Å": 0.34}], "from_the_starting_surface": [{"leaves_as": "Ti(g)", "its_unpaired_electrons_in_r²SCAN+rVV10": 4, "energy_eV": {"r²SCAN+rVV10": 6.17, "RPBE": 5.7, "rev-vdW-DF2": 6.24}, "methods_on_the_sign": "they agree", "bonds_cut": {"Ti–Ti": 9}, "atoms_tried": 1, "largest_move_of_the_rest_Å": 0.1, "doubts": ["Some of these results are doubtful; see the notes after them."], "notes_on_the_results": {"doubts": ["It's magnetic in r²SCAN+rVV10 (41.6 μB over all atoms) but hardly or not at all in rev-vdW-DF2, so that may be r²SCAN's known excess of magnetism.", "In RPBE the program warned of: unconfirmed state.", "In rev-vdW-DF2 the program warned of: unconfirmed state."]}}]}, "the_modified_layer": {"about": "All in r²SCAN+rVV10, as means over each group. For the surface's own atoms, two numbers are the values before and after the modification. Bonds are judged by distance. A back bond joins two of the starting surface's atoms, other than H and terminal groups, and counts as broken once it's 25% longer or another atom has gone into it. ICOHP (more negative for a stronger covalent bond, and not a bond energy) and the bond order ICOBI come from our DFT code's own, still provisional projection, and compare only between bonds of the same elements. Bader's charges are left out where their basins are in doubt. Löwdin's depend on the projection, and show only trends.", "added_atoms": [{"atoms": "6 Cl, bonded to 3 Ti, in an fcc hollow", "height_over_those_Å": 1.75, "Bader_charge_e": -0.7, "Löwdin_charge_e": -0.26, "Cl–Ti": {"length_Å": 2.442, "ICOHP_eV": -2.21, "ICOBI": 0.33}}, {"atoms": "3 Cl, bonded to 3 Ti, in an hcp hollow", "height_over_those_Å": 1.81, "Bader_charge_e": -0.72, "Löwdin_charge_e": -0.29, "Cl–Ti": {"length_Å": 2.479, "range_Å": [2.45, 2.53], "ICOHP_eV": -2.1, "ICOBI": 0.32}}], "lowest_and_highest_added_atom_over_the_starting_top_Å": [1.77, 1.84], "mean_distance_to_the_nearest_like_added_atom_Å": {"Cl": 2.99}, "the_surface's_atoms": [{"atoms": "9 Ti, bonded to 2 Cl of the added atoms", "rise_Å": -0.03, "change_of_Löwdin_charge_e": 0.15, "size_of_the_Hirshfeld_moment_μB": [1.35, 0.28], "back_bonds_an_atom": {"before": 9.0, "kept": 9.0}, "kept_back_bonds": {"to": "Ti", "length_Å": [2.878, 2.884], "ICOHP_eV": [-1.28, -1.17], "ICOBI": [0.433, 0.38]}}, {"atoms": "3 Ti, bonded to 3 Cl of the added atoms", "rise_Å": 0.12, "change_of_Löwdin_charge_e": 0.17, "size_of_the_Hirshfeld_moment_μB": [1.35, 0.18], "back_bonds_an_atom": {"before": 9.0, "kept": 9.0}, "kept_back_bonds": {"to": "Ti", "length_Å": [2.878, 2.913], "ICOHP_eV": [-1.28, -1.1], "ICOBI": [0.433, 0.363]}}], "broken_back_bonds_in_the_cell": 0, "the_cell's_net_and_summed_absolute_moments_μB": {"before": [30.19, 42.5], "after": [18.4, 26.4], "note": "20.9 of that last sum lies on the held atoms at the slab's back, and not in the modified layer."}}, "levels_eV": {"work_function_before_and_after": {"r²SCAN+rVV10": [4.11, 4.16], "RPBE": [4.09, 3.99], "rev-vdW-DF2": [4.6, 4.34]}, "its_change": {"r²SCAN+rVV10": 0.05, "RPBE": -0.11, "rev-vdW-DF2": -0.26}}, "other_structures": {"others_that_r²SCAN+rVV10_relaxed_to_within_0.01_to_0.2_eV_a_cell": 0, "some_with_other_sites_or_bonds (which needn't be the next lowest)": [{"r²SCAN+rVV10_energy_above_this_one_eV_a_cell": 0.5, "added_atoms": "9 Cl bonded to 3 Ti. Broken bonds of the surface's own: 24. New ones: 24."}]}, "structure": {"about": "Relaxed in r²SCAN+rVV10, in Cartesian Å, and without its 36 deepest atoms.", "cell": [[10.141, 0.0, 0.0], [-5.071, 8.783, 0.0], [0.0, 0.0, 29.0]], "added": ["Cl -0.72 7.54 13.09", "Cl 6.51 5.85 13.09", "Cl -0.72 4.17 13.09", "Cl 7.67 1.58 13.03", "Cl 5.14 3.05 13.03", "Cl -5.00 8.66 13.03", "Cl 2.60 1.35 13.03", "Cl 2.40 7.32 13.03", "Cl 2.40 4.39 13.03"], "others": ["Ti -1.69 5.86 11.46", "Ti 3.38 2.93 11.33", "Ti 8.45 0.00 11.33", "Ti 0.88 1.40 11.31", "Ti 5.95 1.52 11.31", "Ti 3.31 5.86 11.31", "Ti -4.15 7.31 11.18", "Ti 0.80 7.26 11.18", "Ti 5.99 4.40 11.18", "Ti -1.72 8.71 11.18", "Ti -1.72 3.00 11.18", "Ti 0.80 4.45 11.18", "Ti 1.69 2.88 9.07", "Ti 4.27 1.49 9.07", "Ti 6.76 0.05 9.07", "Ti -0.80 1.44 9.07", "Ti 4.19 4.42 9.07", "Ti 4.19 7.29 9.06", "Ti -3.33 5.86 9.00", "Ti -0.87 7.27 9.00", "Ti -0.87 4.44 9.00", "Ti 1.67 0.04 8.95", "Ti 1.74 5.86 8.95", "Ti 6.74 2.89 8.95"]}, "notes_on_the_results": {"doubts": ["Of the starting surface: It's magnetic in r²SCAN+rVV10 (42.5 μB over all atoms) but hardly or not at all in rev-vdW-DF2, so that may be r²SCAN's known excess of magnetism.", "Of the starting surface: In RPBE the program warned of: unconfirmed state.", "Of the starting surface: In rev-vdW-DF2 the program warned of: unconfirmed state."]}, "run_times": ["r²SCAN+rVV10 relaxation of the starting surface in our DFT code, with other functionals' single points (60 atoms): 4,420 s on 32 vCPUs (AMD EPYC).", "r²SCAN+rVV10 relaxations of a gas in our DFT code, with other functionals' single points, 6 runs (1 to 5 atoms): 29 to 350 s each on 8 vCPUs (AMD EPYC).", "relaxations with the treatment undone, on the learned potential PET-MAD-S (1.6): 19 s on 32 vCPUs (AMD EPYC).", "r²SCAN+rVV10 relaxations of the surfaces that products leave behind, in our DFT code, with other functionals' single points, 2 runs (59 to 68 atoms): 4,651 to 27,411 s each on 32 vCPUs (AMD EPYC, Intel Xeon).", "basin hopping on the learned potentials PET-MAD-XS and PET-MAD-S (1.6), 2 runs (69 atoms): 1,000 to 1,228 s each on 16 vCPUs (AMD EPYC, Intel Xeon).", "r²SCAN+rVV10 relaxations of a coverage's candidates in our DFT code, with other functionals' single points (69 atoms): 10,972 s on 32 vCPUs (AMD EPYC)."]}